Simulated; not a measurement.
{"formula": "Li4Ba3As4", "space_group": "Immm", "property": "electronic permittivity and Born charges", "method": {"name": "HSE06 perturbation theory, with the ions held, on the structure from r²SCAN", "program": "dft", "known_error": "In our tests of HSE06 on 19 crystals without moments, the electronic permittivity was typically 2% from the measured one, and at worst 35% too low."}, "notes": ["The indices and the reflectance, at normal incidence, hold well below the gap and above the vibrations, and the polarisability is by Clausius and Mossotti's relation. A single permittivity is a mean over directions, and the single index and the reflectance follow from the mean electronic permittivity. The principal indices are listed lowest first, and the birefringence is their spread.", "Tensors have x along a and y in the plane of a and b, and a Born tensor is that of the atom at its site's listed position, with a row for each direction of the field. An element's sites are numbered in the structure's order.", "The structure's stability wasn't tested in HSE06."], "caution": "Some of these results are doubtful; see the notes after them.", "values": {"electronic_permittivity": 8.41, "refractive_index": 2.9, "principal_refractive_indices": [2.865, 2.903, 2.931], "birefringence": 0.067, "reflectance_below_the_gap": 0.237, "electronic_polarisability_Å3_per_formula_unit": 45.5, "electronic_permittivity_tensor": [[8.21, 0, 0], [0, 8.59, 0], [0, 0, 8.43]], "born_charges_e": [{"site": "Li", "mean": 0.95, "tensor": [[1.02, 0, 0], [0, 0.91, -0.09], [0, -0.02, 0.92]]}, {"site": "Ba1", "mean": 2.78, "tensor": [[2.45, 0, 0], [0, 3.38, 0], [0, 0, 2.51]]}, {"site": "Ba2", "mean": 2.36, "tensor": [[2.67, 0, 0], [0, 1.83, 0], [0, 0, 2.59]]}, {"site": "As1", "mean": -2.45, "tensor": [[-2.69, 0, 0], [0, -2.25, 0], [0, 0, -2.4]]}, {"site": "As2", "mean": -3.2, "tensor": [[-3.24, 0, 0], [0, -3.1, 0], [0, 0, -3.27]]}]}, "structure": {"cell": {"a": 4.717, "b": 7.209, "c": 15.751}, "sites": [["Li", "8l", 0, 0.3051, 0.3216], ["Ba", "2a", 0, 0, 0], ["Ba", "4j", 0.5, 0, 0.3689], ["As", "4h", 0, 0.1724, 0.5], ["As", "4i", 0, 0, 0.2127]], "relaxed_in": "r²SCAN", "starting_structure": "a measured one from the Crystallography Open Database"}, "ground_state": {"method": "r²SCAN", "program": "dft", "energy_above_hull_meV_per_atom": 0, "magnetic_order": "none"}, "notes_on_the_results": {"notes": ["Where the gap without exact exchange is narrow or closed, as it is here, HSE06's electronic permittivity can be far off.", "The remaining notes are on the crystal's structure and ground state.", "In r²SCAN, a gap as narrow as this crystal's is often half the real one, or less."]}, "run_times": {"this_property": ["HSE06 single point (11 atoms, 36 k-points): 16 s on 16 vCPUs (AMD EPYC).", "HSE06 DFPT permittivity and Born charges with their ground state (11 atoms, 36 k-points, 720-point k-mesh for the field's response in a reduced basis, 1,008-point k-mesh for the sum of the electric susceptibility, 12-point k-mesh for the exact exchange in that response): 37 min on 32 vCPUs (AMD EPYC).", "Together these used 20 vCPU-hours."]}}